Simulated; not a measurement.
{"property": "core-level binding energies and their shifts (XPS)", "surface": "bare Si(100), with buckled dimers (p(2×2))", "species": "SiH(NMe2)3 (tris(dimethylamino)silane), adsorbed whole. 2 of its N are each bonded to 1 Si of the surface.", "structure_from": "r²SCAN+rVV10 in our DFT code relaxed it, after a search with a learned potential. It's the lowest structure found in which the adsorbate stays whole, but the search also met a lower product of a reaction. In that functional it lies at -2.14 eV from the clean slab and the free adsorbate.", "series": ["Core levels after adsorption of the dimethylaminosilanes on bare Si(100), with buckled dimers (p(2×2)), changing the number of amino groups", "Core levels after adsorption of SiH(NMe2)3 on the bare (100) faces of group IV, changing the crystal", "Core levels after adsorption of SiH(NMe2)3 on Si(100), changing how the surface is ended"], "slab": "The slab was cut from the bulk crystal, with 7 atomic layers and an H-capped back. The lowest 2 layers and their H are held. Here its cell has 57 Si, 35 H, 6 C and 3 N in all, on 1.18 nm², which makes 0.85 of the added species per nm². The p(2×2) buckling stands in for the real face's closely related c(4×2).", "definition": "A binding energy is the energy that takes one electron out of that atom's core shell, with the other electrons relaxed and the nuclei held, as in the main line of an X-ray photoelectron spectrum (XPS). It counts from the clean face's vacuum level, with the substrate's own lines held where they are on the clean face, as spectra are aligned in practice. A measured spectrum counts from the sample's Fermi level, and so lies several eV lower, so it's the distances between the lines here, the substrate's included, that compare with one. A shift is this line less the other, so that a positive one is a higher binding energy. Its initial-state part is the change in the depth of the shell's Kohn–Sham level without a hole, and its final-state part is the rest, which is negative where the hole is better screened. Satellites, multiplets and vibrations are left out.", "method": "Plane-wave PAW DFT in VASP 6.6.1, in r²SCAN, HSE06 and PBEsol, all on that one structure, with a cutoff of 450 eV, real-space projectors, Gaussian smearing of 0.05 eV, a shifted 2×2 mesh, and the Coulomb kernel cut off across the vacuum. The PAW files are Si_GW, H, C and N_GW. Each energy is the difference of two self-consistent total energies, with and without the hole (ΔSCF). The hole is spherical and has no spin, and the rest of the core is frozen. The runs have no spin. The electron leaves the slab. Our own classical correction turns the thin slab, with a hole in every cell, into a thick solid with one hole. It treats the hole as a charge in a layered dielectric (after Komsa and Pasquarello, Phys. Rev. Lett. 110, 095505, 2013), whose permittivity is the slab's own answer to a field in r²SCAN. With a hole the bands' fillings are held, with few or no empty bands, so VASP's warnings of too few bands and of their order are expected. The energy is minimised until a step gains under 3 meV, or for at most 16 steps (twice, if those still gain over 30), in PBEsol from the ground state's orbitals, and then in each other functional from the last one's. That aims at the state which grows out of the ground state, though where the hole pulls an empty level down, electrons can drift into it. HSE06 took one point of that mesh, plus r²SCAN's change from there to the whole mesh. Charges are Bader's, from critic2, and count the hole's own. They're only a rough guide to a shift, since a hole makes its atom's basin swell, and the border between two atoms of one element moves easily. So a species' gain of Bader electrons overstates what the hole draws from the slab, most of all where its atom is bonded to the surface. A bond here is a distance within about 0.4 Å of the sum of two covalent radii.", "scale": "The calculation gives only differences, so each functional is made to match one measured line of each element, which no shift depends on: Si 2p3/2 at 107.1 eV in SiH4 gas (our estimate from the 107.3 eV that Ozaki et al., 2016 give for Si 2p, which we take for the doublet's centre); N 1s at 405.52 eV in NH3 gas (as given by Jana and Herbert, 2023); C 1s at 290.84 eV in CH4 gas (as given by Wang and Chong, 2025).", "known_errors": "Our lab check was on bare and ended faces of Si, Ge, diamond and SiC, small organic molecules on Si and Ge, and bare III–V faces. r²SCAN missed 31 measured shifts between two lines of one element in one sample by 0.12 eV on average, or 25% of their mean size (HSE06 by 0.12 eV and PBEsol by 0.14 eV), and by 0.6 at most, and had the right sign in 24 of the 25 of 0.2 eV or more. It missed 6 distances between lines of unlike elements by 0.17 eV on average, or 0.06% (HSE06 by 0.16 eV and PBEsol by 0.24 eV), and by 0.3 at most. In a change of those from one species or surface to another it missed by 0.23 eV, or 25% of the changes' mean size. That met our own marks. It had no case like this one, with such a species on this sort of substrate, so these values' errors may be larger. On the molecules by which we chose the PAW files, r²SCAN's shifts differed on average from those of all-electron PySCF, whose whole core relaxes, by 0.18 eV for Si (7%; 6 molecules; 0.11 eV in the final-state part alone), 0.04 eV for N (1%; 8 molecules; 0.02 eV in the final-state part alone) and 0.05 eV for C (1%; 10 molecules; 0.03 eV in the final-state part alone). In tests on a few insulators and semiconductors, a line moved by 0.03 eV on average and 0.16 at most with the holes twice as far apart, at the same coverage (21 holes, in PBEsol); by 0.03 eV on average and 0.10 at most with a thicker slab (9 holes, in PBEsol); by 0.01 eV on average and 0.08 at most with a finer k-mesh (15 holes, in PBEsol); by 0.03 eV on average and 0.13 at most with a cutoff of 600 eV and exact projectors (9 holes, in r²SCAN). No shift of a surface species from a free molecule was checked against measurements, and such a one also has the error of the face's vacuum level. The lines are for this coverage, and include the field of the species in the other cells. In three PBEsol tests outside metals, a quarter of the coverage moved a line by 0.14 to 0.37 eV, or 14 to 27% of the species' change to the vacuum level. A line also depends on its structure: bonds 0.02 Å shorter moved one molecule's Hf 4f by 0.22 eV.", "substrate": {"about": "Its own lines are of a hole on one atom near the clean slab's middle, which is only 4 Å under its outermost atoms, moved by their initial-state shifts to the mean of that element's atoms there.", "binding_energy_eV": {"Si 2p3/2": {"r²SCAN": 104.24, "HSE06": 104.29, "PBEsol": 104.34}}, "standard_deviation_of_those_atoms'_levels_in_r²SCAN_eV": {"Si": 0.17}, "electronic_permittivity_in_the_slab's_middle_in_r²SCAN": 12.6, "change_of_the_vacuum_level_from_the_clean_face's_in_r²SCAN_eV": -2.2}, "lines": [{"line": "Si 2p3/2", "atom": "Si1", "which_is": "Si in SiH(NMe2)3, bonded to H and 3 N", "atoms_like_it_with_itself": 1, "bond_lengths_ang": {"H": [1.46], "N": [1.7, 1.83, 1.84]}, "height_over_the_clean_face's_outermost_heavy_atom_ang": 2.1, "binding_energy_eV": {"r²SCAN": 108.05, "HSE06": 108.12, "PBEsol": 107.79}, "shifts": [{"from": "the substrate's own line", "eV": {"r²SCAN": 3.81, "HSE06": 3.83, "PBEsol": 3.45}, "initial-state_part_in_r²SCAN_eV": 2.58, "final-state_part_in_r²SCAN_eV": 1.23}, {"from": "free SiH(NMe2)3's Si bonded to H and 3 N", "eV": {"r²SCAN": 1.89, "HSE06": 1.92, "PBEsol": 1.7}, "initial-state_part_in_r²SCAN_eV": 3.71, "final-state_part_in_r²SCAN_eV": -1.82}], "in_r²SCAN": {"bader_charge_without_and_with_the_hole_e": [2.9, 2.42], "species'_gain_of_bader_electrons_with_the_hole": 0.3, "correction_for_the_hole's_images_already_included_eV": 2.89}}, {"line": "N 1s", "atom": "N2", "which_is": "N in SiH(NMe2)3, bonded to 2 C and Si, and to Si of the surface", "atoms_like_it_with_itself": 2, "bond_lengths_ang": {"C": [1.49, 1.5], "Si": [1.83], "surface Si": [2.0]}, "height_over_the_clean_face's_outermost_heavy_atom_ang": 1.4, "binding_energy_eV": {"r²SCAN": 405.94, "HSE06": 406.0, "PBEsol": 405.9}, "shifts": [{"from": "free SiH(NMe2)3's N bonded to 2 C and Si", "eV": {"r²SCAN": 2.2, "HSE06": 2.21, "PBEsol": 1.99}, "initial-state_part_in_r²SCAN_eV": 4.4, "final-state_part_in_r²SCAN_eV": -2.2}], "in_r²SCAN": {"bader_charge_without_and_with_the_hole_e": [-1.6, -1.4], "species'_gain_of_bader_electrons_with_the_hole": 0.24, "range_of_the_like_atoms'_initial-state_shifts_from_this_one_eV": [0.0, 0.1], "correction_for_the_hole's_images_already_included_eV": 2.76}}, {"line": "C 1s", "atom": "C3", "which_is": "C in SiH(NMe2)3, bonded to 3 H and N", "atoms_like_it_with_itself": 6, "bond_lengths_ang": {"H": [1.09, 1.1, 1.1], "N": [1.46]}, "height_over_the_clean_face's_outermost_heavy_atom_ang": 4.8, "binding_energy_eV": {"r²SCAN": 292.66, "HSE06": 292.66, "PBEsol": 292.49}, "shifts": [{"from": "free SiH(NMe2)3's C bonded to 3 H and N", "eV": {"r²SCAN": 1.53, "HSE06": 1.52, "PBEsol": 1.37}, "initial-state_part_in_r²SCAN_eV": 2.64, "final-state_part_in_r²SCAN_eV": -1.11}], "in_r²SCAN": {"bader_charge_without_and_with_the_hole_e": [0.41, -0.73], "species'_gain_of_bader_electrons_with_the_hole": 0.2, "range_of_the_like_atoms'_initial-state_shifts_from_this_one_eV": [-0.13, 0.15], "correction_for_the_hole's_images_already_included_eV": 3.44}}, {"line": "N 1s", "atom": "N4", "which_is": "N in SiH(NMe2)3, bonded to 2 C and Si", "atoms_like_it_with_itself": 1, "bond_lengths_ang": {"C": [1.45, 1.46], "Si": [1.7]}, "height_over_the_clean_face's_outermost_heavy_atom_ang": 3.7, "binding_energy_eV": {"r²SCAN": 405.42, "HSE06": 405.45, "PBEsol": 405.42}, "shifts": [{"from": "free SiH(NMe2)3's N bonded to 2 C and Si", "eV": {"r²SCAN": 1.67, "HSE06": 1.65, "PBEsol": 1.5}, "initial-state_part_in_r²SCAN_eV": 2.99, "final-state_part_in_r²SCAN_eV": -1.32}], "in_r²SCAN": {"bader_charge_without_and_with_the_hole_e": [-1.56, -1.35], "species'_gain_of_bader_electrons_with_the_hole": 0.22, "correction_for_the_hole's_images_already_included_eV": 3.24}}, {"line": "Si 2p3/2", "atom": "Si5", "which_is": "surface Si bonded to 3 Si, and to N of the species", "atoms_like_it_with_itself": 2, "bond_lengths_ang": {"Si": [2.35, 2.39, 2.4], "species N": [2.0]}, "height_over_the_clean_face's_outermost_heavy_atom_ang": -0.4, "binding_energy_eV": {"r²SCAN": 105.11, "HSE06": 105.2, "PBEsol": 105.12}, "shifts": [{"from": "the substrate's own line", "eV": {"r²SCAN": 0.87, "HSE06": 0.91, "PBEsol": 0.78}, "initial-state_part_in_r²SCAN_eV": 0.79, "final-state_part_in_r²SCAN_eV": 0.08}], "in_r²SCAN": {"bader_charge_without_and_with_the_hole_e": [0.22, -0.63], "range_of_the_like_atoms'_initial-state_shifts_from_this_one_eV": [0.0, 0.07], "correction_for_the_hole's_images_already_included_eV": 2.5}}], "agreement_of_the_functionals": {"shifts_whose_sign_they_agree_on": 6, "shifts_whose_sign_they_disagree_on": 0, "their_mean_span": "0.21 eV, or 11% of the shifts' mean size"}, "clean_face's_top_atoms'_binding_energies_in_r²SCAN_eV": ["Si bonded to 3 Si, 0.0 Å deep: 103.74", "Si bonded to 4 Si, 1.5 Å deep: 104.27", "Si bonded to 3 Si, 0.7 Å deep: 104.46"], "structure": {"about": "In Å, with z along the outward normal. The atoms with lines are numbered, and the rest of the species and the slab's nearest atoms follow.", "cell_ang": [[10.872, 0.0, 0.0], [0.0, 10.872, 0.0], [0.0, 0.0, 25.0]], "atoms": ["Si1 0.00 0.00 0.00", "N2 0.74 1.50 -0.75", "C3 0.34 -0.46 2.67", "N4 -0.35 0.30 1.64", "Si5 1.57 1.12 -2.53", "H 1.01 -1.05 -0.09", "C -1.29 1.26 2.19", "H -2.06 0.75 2.79", "H -1.79 1.83 1.41", "H -0.78 1.97 2.85", "H 1.04 -1.17 2.23", "H -0.38 -1.02 3.28", "H 0.90 0.21 3.34", "C -0.17 2.68 -0.91", "C 1.84 1.89 0.19", "H -0.92 2.47 -1.67", "H 0.43 3.53 -1.24", "H -0.65 2.94 0.03", "H 2.41 2.70 -0.28", "H 2.51 1.04 0.34", "H 1.43 2.23 1.14", "C -2.65 0.26 -1.00", "N -1.51 -0.68 -0.81", "C -1.97 -1.78 0.10", "H -2.41 1.00 -1.76", "H -2.91 0.76 -0.06", "H -3.51 -0.31 -1.35", "H -2.77 -2.32 -0.41", "H -1.14 -2.48 0.26", "H -2.33 -1.37 1.04", "Si -1.03 -1.51 -2.57", "Si -0.29 0.38 -3.74", "Si 2.41 3.13 -3.52", "Si 3.24 -0.56 -2.11", "Si 4.11 4.09 -2.14", "Si -2.23 -5.83 -2.20", "Si 0.58 -3.22 -2.14", "Si -3.03 -2.26 -3.60", "Si 7.71 3.34 -3.59", "Si -1.78 1.86 -4.86", "Si -3.83 -4.32 -2.86", "Si 3.64 1.84 -5.07", "Si 5.65 2.50 -2.86", "Si 1.02 -0.95 -5.15", "Si 4.83 0.44 -3.55", "Si 2.20 -2.17 -3.54", "Si -0.49 -4.83 -3.53"]}, "run_times": ["the ground state of a slab in VASP, in PBEsol and then r²SCAN, with its answer to a field (101 atoms): 671 s on 16 vCPUs (AMD EPYC).", "the ground state of a slab in VASP, in PBEsol and then r²SCAN and then HSE06 (101 atoms): 600 s on 16 vCPUs (AMD EPYC).", "a core hole of a slab in VASP, in PBEsol and then r²SCAN, 5 runs (101 atoms): 217 to 384 s each on 16 vCPUs (AMD EPYC, Intel Xeon).", "a core hole of a slab in VASP, in PBEsol and then r²SCAN and then HSE06, 5 runs (101 atoms): 408 to 718 s each on 16 vCPUs (AMD EPYC, Intel Xeon)."]}